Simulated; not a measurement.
{"series": "Loss of NMe2 from M(NH2)(NMe2)3 as a radical, in the gas", "what_changes": "the central atom, M", "about": "These values are gathered from the members' own records, and the series may have further members that aren't given here. A pair of members is compared in the methods that have both. The methods disagree on it if two put it in opposite orders, each by more than any stated margin, and it's otherwise too close to tell if one is within that margin. Signs are counted likewise. A percentage is null where the mean size is within the margin. Agreement between methods doesn't show that they're right.", "quantities": [{"quantity": "the reaction's enthalpy at 298 K, in kJ/mol", "methods_and_checks": [{"for": ["Ti(NH2)(NMe2)3", "Zr(NH2)(NMe2)3", "Hf(NH2)(NMe2)3"], "about": "Single points, in Gaussian bases, on PBE0-D3(BJ) structures, with shared vibrational and spin–orbit terms. CCSD(T) is in a triple-zeta basis, with MP2's correction to quadruple zeta. A member may never have been made. The check that follows covers only the members that are marked as within it. On 30 measured transition metals' bond enthalpies (nearly all to F, Cl or methyl, and none of them to Zr or Hf), ωB97M-V is off by a mean of 18 kJ/mol (4.8%), and passes the marks that were set beforehand."}, {"for": ["Si(NH2)(NMe2)3", "Ge(NH2)(NMe2)3", "Sn(NH2)(NMe2)3"], "about": "Single points, in Gaussian bases, on PBE0-D3(BJ) structures, with shared vibrational and spin–orbit terms. CCSD(T) is in a triple-zeta basis, with MP2's correction to quadruple zeta. A member may never have been made. The check that follows covers only the members that are marked as within it. On 36 measured main-group bond enthalpies (nearly all to H, halogens or alkyls, and none of them to Ga or In), ωB97M-V is off by a mean of 10 kJ/mol (3.1%), and passes the marks that were set beforehand."}], "members": [{"member": "Ti(NH2)(NMe2)3", "note": "ωB97M-V's reaction energy is 34 kJ/mol below CCSD(T)'s 354 (both electronic), so the main value is unsure.", "ωB97M-V": 309.5, "PBE0-D3(BJ)": 309.0, "r²SCAN-D4": 318.5, "ωB97M(2)": 335.3, "CCSD(T)": 343.6}, {"member": "Zr(NH2)(NMe2)3", "ωB97M-V": 363.0, "PBE0-D3(BJ)": 345.4, "r²SCAN-D4": 335.0, "ωB97M(2)": 366.3, "CCSD(T)": 366.2}, {"member": "Hf(NH2)(NMe2)3", "ωB97M-V": 390.1, "PBE0-D3(BJ)": 369.4, "r²SCAN-D4": 359.5, "ωB97M(2)": 394.5, "CCSD(T)": 392.7}, {"member": "Si(NH2)(NMe2)3", "ωB97M-V": 421.2, "PBE0-D3(BJ)": 390.4, "r²SCAN-D4": 373.9, "ωB97M(2)": 420.7, "CCSD(T)": 417.6}, {"member": "Ge(NH2)(NMe2)3", "ωB97M-V": 305.8, "PBE0-D3(BJ)": 285.8, "r²SCAN-D4": 262.2, "ωB97M(2)": 316.0, "CCSD(T)": 318.2}, {"member": "Sn(NH2)(NMe2)3", "ωB97M-V": 240.0, "PBE0-D3(BJ)": 214.9, "r²SCAN-D4": 186.2, "ωB97M(2)": 247.3, "CCSD(T)": 246.9}], "agreement": {"margin": 4.0, "all methods": {"on_each_member's_sign": {"agree": 6, "disagree": 0}, "on_each_pair's_order": {"agree": 14, "disagree": 0, "too_close_to_tell": 1}}, "PBE0-D3(BJ) against ωB97M-V": {"on_each_member's_sign": {"agree": 6, "disagree": 0}, "on_each_pair's_order": {"agree": 14, "disagree": 0, "too_close_to_tell": 1}, "mean_difference": -19.1, "mean_absolute_difference_as_percent_of_the_mean_size": 5.7, "mean_absolute_difference_in_changes_between_members_as_percent_of_their_mean_size": 14.4}, "r²SCAN-D4 against ωB97M-V": {"on_each_member's_sign": {"agree": 6, "disagree": 0}, "on_each_pair's_order": {"agree": 14, "disagree": 0, "too_close_to_tell": 1}, "mean_difference": -32.4, "mean_absolute_difference_as_percent_of_the_mean_size": 10.5, "mean_absolute_difference_in_changes_between_members_as_percent_of_their_mean_size": 31.7}, "ωB97M(2) against ωB97M-V": {"on_each_member's_sign": {"agree": 6, "disagree": 0}, "on_each_pair's_order": {"agree": 14, "disagree": 0, "too_close_to_tell": 1}, "mean_difference": 8.42, "mean_absolute_difference_as_percent_of_the_mean_size": 2.5, "mean_absolute_difference_in_changes_between_members_as_percent_of_their_mean_size": 12.8}, "CCSD(T) against ωB97M-V": {"on_each_member's_sign": {"agree": 6, "disagree": 0}, "on_each_pair's_order": {"agree": 14, "disagree": 0, "too_close_to_tell": 1}, "mean_difference": 9.27, "mean_absolute_difference_as_percent_of_the_mean_size": 3.1, "mean_absolute_difference_in_changes_between_members_as_percent_of_their_mean_size": 18.3}}}, {"quantity": "the length of the bond that breaks, in Å", "methods_and_checks": ["Relaxed in PBE0-D3(BJ), in the DFT code. On 33 measured gas-phase bond lengths, PBE0-D3(BJ) is off by a mean of 0.009 Å (0.5%), and passes the marks that were set beforehand."], "members": [{"member": "Ti(NH2)(NMe2)3", "PBE0-D3(BJ)": 1.9}, {"member": "Zr(NH2)(NMe2)3", "PBE0-D3(BJ)": 2.05}, {"member": "Hf(NH2)(NMe2)3", "PBE0-D3(BJ)": 2.036}, {"member": "Si(NH2)(NMe2)3", "PBE0-D3(BJ)": 1.721}, {"member": "Ge(NH2)(NMe2)3", "PBE0-D3(BJ)": 1.829}, {"member": "Sn(NH2)(NMe2)3", "PBE0-D3(BJ)": 2.02}]}]}